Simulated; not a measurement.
{"formula": "MgZrPt2Bi2", "space_group": "I-42d", "property": "plasma frequency and Fermi velocity", "method": {"name": "r²SCAN", "program": "The DFT code and BoltzTraP2 26.3.1", "known_error": "In our tests on 28 metals, its plasma frequencies missed the measured ones by 13% in the median and were mostly too high, most of all in the magnets Fe and FeSn, at 1.7 and 2.6 times the measured."}, "notes": ["BoltzTraP2 interpolated the bands from 3520 irreducible k-points. The sums over the Fermi surface are at 300 K, without spin–orbit coupling. The plasma frequency is Drude's, unscreened. All electrons are taken to have one mean free path λ, which isn't calculated. Correlations that make electrons heavier are left out."], "caution": "Some of these results are doubtful; see the notes after them.", "values": {"plasma_frequency_eV": 0.35, "rms_fermi_velocity_1e5_m_per_s": 2.38, "resistivity_times_mean_free_path_1e-16_ohm_m2": 997, "lowest_plasma_frequency_eV": 0.28, "highest_plasma_frequency_eV": 0.38, "resistivity_times_mean_free_path_along_best_axis_1e-16_ohm_m2": 868, "resistivity_times_mean_free_path_along_worst_axis_1e-16_ohm_m2": null}, "structure": {"cell": {"a": 6.49, "c": 13.005}, "sites": [["Mg", "4a", 0, 0, 0], ["Zr", "4b", 0, 0, 0.5], ["Pt", "8d", 0.2659, 0.25, 0.125], ["Bi", "8c", 0, 0, 0.2433]], "relaxed_in": "r²SCAN", "starting_structure": "a calculated one from the Open Quantum Materials Database"}, "ground_state": {"method": "r²SCAN", "program": "dft", "energy_above_hull_meV_per_atom": 0, "magnetic_order": "none"}, "notes_on_the_results": {"notes": ["The plasma frequency is 0.38 eV in the ab plane and 0.28 along c, with a root mean square of 0.35. On their own k-mesh, these sums have 0.019 states per eV and atom at the Fermi level.", "The resistivity times λ is 868 × 10⁻¹⁶ Ω m² in the ab plane and 1400 along c, with a harmonic mean of 997. A product of over 999 isn't given as a value, since it is only rough, and the k-mesh's noise can make it far too low.", "In this method it has few carriers, whose number rests on a slight overlap of the bands, so these figures are only rough.", "The remaining notes are on the crystal's structure and ground state.", "The ground state's bands, in r²SCAN, touch or overlap only slightly, and that functional can close a real gap."]}, "run_times": {"this_property": ["r²SCAN single point with band energies (12 atoms, 75 k-points, bands at 30 k-points): 26 s on 4 vCPUs (AMD EPYC).", "r²SCAN single point with band energies, 12 runs (12 atoms, 75 k-points): from 15 s (bands at 84 k-points) to 2.3 min (bands at 1,221 k-points) on 16 vCPUs (AMD EPYC), summing to 12 min.", "BoltzTraP2, band interpolation and Boltzmann transport, 5 runs (12 atoms, 3 bands): from 3 s (84 irreducible k-points) to 10 s (1,221 irreducible k-points) on 4 vCPUs, summing to 25 s.", "BoltzTraP2, band interpolation and Boltzmann transport (12 atoms, 3 bands, 3,520 irreducible k-points): 75 s on 32 vCPUs (AMD EPYC).", "Together these used 4.0 vCPU-hours."]}}